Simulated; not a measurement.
{"formula": "WTe2", "space_group": "P-6m2", "property": "vacancy", "of": {"defect": "W vacancy", "charge": 0}, "method": {"name": "r²SCAN+rVV10 supercell, relaxed in a fixed cell", "program": "dft", "known_error": "In 25 pure metals the vacancy's energy was 0.3 eV from the measured one on average and up to 1.1 eV off, and five vacancies other than O's in compounds with a gap were 0.2 to 1.1 eV too low; no alloy or metallic compound was checked, and of magnetic compounds only two oxides, whose O vacancies were 0.3 and 0.9 eV too high."}, "notes": ["Only the neutral defect was calculated, though in a crystal with a gap a charged one may cost less.", "The values leave out spin–orbit coupling.", "The remaining notes are on the crystal's structure and ground state.", "Without spin–orbit coupling, a narrow gap in r²SCAN+rVV10 of a compound of Sb, Te, Hg or Tl can be too wide as well as too narrow.", "With spin–orbit coupling a gap in r²SCAN+rVV10 is usually too narrow, so it needn't be nearer the real one than the gap without."], "caution": "Some of these results are doubtful; see the notes after them.", "structure": {"cell": {"a": 3.535, "c": 7.843}, "sites": [["W", "1a", 0, 0, 0], ["Te", "2h", "1/3", "2/3", 0.2296]], "relaxed_in": "r²SCAN+rVV10", "starting_structure": "a calculated one from the Alexandria database"}, "values": {"formation_energy_with_its_atom_put_in_its_element_eV": null, "element_as": null, "change_of_net_moment_muB": null}, "ground_state": {"method": "r²SCAN+rVV10", "program": "dft", "energy_above_hull_meV_per_atom": 65, "magnetic_order": "none"}, "notes_on_the_results": {"notes": ["Those differ slightly, which adds to the error of any difference between the runs, and can by itself fail a check.", "Its energy isn't settled. Of the 53 atoms over 5.7 Å away, it moves 17 by more than the 0.5 Å that is allowed. The largest such move is Te's 2.09 Å, so the supercell may be too small for it, or the crystal unstable. The crystal itself has a lower form, into which the defect lets it relax. With the atom put back, the supercell of 72 atoms relaxes to 13 meV per atom under the crystal, or 0.95 eV in all. There W has moved furthest, by 1.02 Å, and to within 0.1 Å the space group is P-6m2. In a supercell of 72 atoms that repeats every 12.2 Å, the calculation gave 3.43 eV for the vacancy, against bcc W (space group Im-3m). The vacancy is set against the supercell relaxed without it, which lies 0.95 eV under the undistorted crystal. A lone vacancy's energy in this crystal may be very different, so nothing here counts as a value. A learned potential (PET-OMat) gave DFT its first guess. Six further starting structures for DFT had a new bond or two between the vacancy's anions, or one anion moved into the empty site. One of the first kind gave the lowest form. Its lead over the other forms may include the crystal's own gain.", "The remaining notes are on the crystal's structure and ground state.", "The crystal lies 65 meV per atom above another structure of this formula, one from the Materials Project in space group Pmn2_1."]}, "run_times": {"this_property": ["The learned potential PET-OMat, relaxations of a supercell with a vacancy (71 atoms, 1 defect position): 35 s on 16 vCPUs (AMD EPYC).", "r²SCAN+rVV10 relaxation in a fixed cell, 10 runs (2×2×2 k-mesh): from 25 s (71 atoms, 5 steps) to 5.4 min (71 atoms, spin-polarised, 9 steps) on 16 vCPUs, summing to 25 min.", "r²SCAN+rVV10 single point, 21 runs: from 36 s to 5.1 min (both of those: 71 atoms, 2×2×2 k-mesh, spin-polarised) on 16 vCPUs, summing to 36 min.", "r²SCAN+rVV10 single point, 2 runs (3 atoms): 9 s (192 k-points) and 12 s (432 k-points) on 4 vCPUs (Intel Xeon).", "r²SCAN+rVV10 single point (71 atoms, 2×2×2 k-mesh, spin-polarised): 46 min on 16 vCPUs (Intel Xeon).", "Together these used 29 vCPU-hours.", "Its runs, timed or not, include those on the perfect crystal, but not any shared ones behind its element's energy."]}}